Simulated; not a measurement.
{"formula": "AgBi2SnSe4", "space_group": "P2/m", "property": "Mössbauer parameters", "of": {"nucleus": "119Sn"}, "method": {"name": "r²SCAN+rVV10", "program": "dft", "known_error": "In our tests its isomer shifts missed 27 measured ones by 0.12 mm/s on average, and its splittings were typically a quarter off, and too large for tin(II)."}, "notes": ["The parameters are for atoms at rest. Velocities are for the γ ray of 23.87 keV. The splitting has the sign of eQVzz, for the excited level's tabulated quadrupole moment Q of −132 mb (Stone, IAEA, INDC(NDS)-0833, 2021).", "The isomer shift is against CaSnO₃ or SnO₂, from the density at the nucleus by a straight line that is fitted to the measured shifts of 27 sites. How well it ranks similar crystals hasn't been tested.", "Spin–orbit coupling is left out, which can move the gradients at and beside Bi and Sn. In our tests it moved some heavy elements' by next to nothing, and Bi's in Bi₂Se₃ by over half."], "values": {"sites": {"Sn": {"isomer_shift_mm_per_s": 3.49, "quadrupole_splitting_mm_per_s": 0.31, "Vzz_1e21_V_per_m2": -3.58, "asymmetry": 0.44, "Vzz_axis": "at 85° to its shortest bond (to Se)"}}}, "structure": {"cell": {"a": 7.058, "b": 4.449, "c": 7.121, "beta": 112.37}, "sites": [["Ag", "1a", 0, 0, 0], ["Bi", "1e", 0.5, 0.5, 0], ["Bi", "1g", 0.5, 0, 0.5], ["Sn", "1f", 0, 0.5, 0.5], ["Se", "2m", 0.2466, 0, 0.7517], ["Se", "2n", 0.2424, 0.5, 0.2423]], "relaxed_in": "r²SCAN+rVV10", "starting_structure": "a calculated one from the Alexandria database"}, "ground_state": {"method": "r²SCAN+rVV10", "program": "dft", "energy_above_hull_meV_per_atom": 101, "magnetic_order": "none"}, "notes_on_the_results": {"notes": ["By Löwdin's projections, Sn's valence shell holds 1.84 s and 1.87 p electrons, of which the p orbital along the axis of Vzz holds 0.65 electrons, and the two across it 0.61 each on average. These counts move charge from anions to cations, so they compare only between sites with like neighbours, and to about 0.03 electron. In our tests an imbalance of under 0.2 electron followed the gradient poorly. In a few test crystals an s electron was worth about +3.6 mm/s of shift, and a p electron −0.4."]}, "run_times": {"this_property": ["r²SCAN+rVV10 single point with electric field gradients, 2 runs (8 atoms): 22 s (882 k-points) and 37 s (1,944 k-points) on 16 vCPUs (AMD EPYC).", "r²SCAN+rVV10 single point (8 atoms, 480 k-points): 20 s on 16 vCPUs (AMD EPYC).", "Together these used 21 vCPU-minutes."]}}